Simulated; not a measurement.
{"formula": "CuPdSnS4", "space_group": "Imma", "property": "band gap", "method": {"name": "HSE06, without phonons or spin–orbit coupling", "program": "dft", "known_error": "In our tests HSE06 left no gap in two magnets that are measured to have one of about 1 eV or more."}, "notes": ["The calculation keeps the crystal's symmetry, so it could miss a gap that needs orbitals or charges to order, or atoms to pair.", "Spin–orbit coupling, which is left out, can open a gap in a partly filled 4d or 5d shell."], "caution": "The crystal's structure or ground state is in some doubt; see the notes after the results.", "values": {"band_gap_eV": 0.0, "sizes_of_the_largest_moments_within_atomic_spheres_μB": {"Pd": 0.44, "S": 0.11}}, "structure": {"cell": {"a": 7.278, "b": 7.322, "c": 10.045}, "sites": [["Cu", "4e", 0, 0.25, 0.6345], ["Pd", "4c", 0.25, 0.25, 0.25], ["Sn", "4a", 0, 0, 0], ["S", "8h", 0, 0.0176, 0.2511], ["S", "8i", 0.2485, 0.25, 0.0092]], "relaxed_in": "r²SCAN", "starting_structure": "a calculated one from the Alexandria database"}, "ground_state": {"method": "r²SCAN", "program": "dft", "energy_above_hull_meV_per_atom": 22, "band_gap_eV": 0.0, "band_gap_with_spin_orbit_eV": 0.0, "magnetic_order": "antiferromagnetic", "kind_of_order_is_decided_in_this_method": false}, "notes_on_the_results": {"notes": ["The remaining notes are on the crystal's structure and ground state.", "The magnetic order is undecided, since the lowest states are too close to rank with confidence. Only some starts reach its moments, and DFT often gives such a metal moments that the real one lacks, so this one's may not be real."]}, "run_times": {"this_property": ["HSE06 single point with band energies (28 atoms, 30 k-points, bands at 10 k-points, spin-polarised): 2.2 min on 32 vCPUs (AMD EPYC).", "PBEsol+U single point (28 atoms, 4 k-points, spin-polarised): 18 s on 4 vCPUs (AMD EPYC).", "HSE06 single point (28 atoms, 30 k-points, spin-polarised): 88 s on 32 vCPUs (AMD EPYC).", "Together these used 2.0 vCPU-hours."]}}